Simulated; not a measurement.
{"title": "A matched pair for the selective deposition of HfO₂: HfCp(NMe₂)₃, with BuNH₂ as the inhibitor, on W(110) and on Si₃N₄", "precursor": "HfCp(NMe₂)₃ [(cyclopentadienyl)tris(dimethylamido)hafnium]", "inhibitor": "BuNH₂ [butylamine]", "co-reactant": "H₂O [water]", "series": ["Selective deposition: each precursor, after BuNH₂ [butylamine], on two surfaces. The first is bare W(110), and the second is amorphous Si₃N₄ with 4.3 NH₂ and 4.3 NH per nm²", "Selective deposition: HfCp(NMe₂)₃ [(cyclopentadienyl)tris(dimethylamido)hafnium], after each inhibitor, on two surfaces. The first is bare W(110), and the second is amorphous Si₃N₄ with 4.3 NH₂ and 4.3 NH per nm²"], "method": "Plane-wave PAW DFT, on periodic slabs. Learned potentials quenched any glass and proposed the poses and paths, and r²SCAN+rVV10 refined the lowest, so it gives the structures, bond lengths and charges. The other functionals' energies are single points on those structures, with hybrids only where the slab has a gap. A lower pose or path may exist, and only a few sorts of first reaction were searched. On a layer those were up to three sorts at what is left of the surface, and one attack on the inhibitor.", "known_errors": "Such calculations failed our test of whether they predict a measured selectivity. A kinetic rule, which we fixed beforehand, turned their energies into a call of growth on one surface, on the other, or with no selectivity. It was right for 22 of 50 published cases (44%), where always saying “no selectivity” is right for 25. Of the 25 selective cases it got 6 and had 3 backwards, and it called 9 of the other 25 selective. Where all the functionals agreed it was right for 19 of 38. On 24 further cases it got 11, as does that same guess. This tests the slabs, the energies and that rule together, and says nothing of any one energy's accuracy. The simpler comparisons of rates that are given here weren't tested themselves, and neither they nor the methods' agreement should be read as a forecast of whether or where a film grows. Each surface is one small, ideal patch, which is taken to stay as it is. A rate is that of the most reactive site that was found, however scarce, so a face with few such sites can seem as reactive as one with many. Steps, grain boundaries, dirt, later reactions, the precursor's decomposition in the gas and the growth of nuclei are left out, so a ratio of first steps' rates isn't a film's selectivity. This method's transition states missed our check against measurements: r²SCAN+rVV10 put 18 of 19, mostly of small molecules on silicon and metals, lower against the gas than experiments do, and was off by 0.38 eV on average (76% of their mean size, or 3.7 decades in a rate at 250 °C), and rev-vdW-DF2 by 0.30 eV (59%). A second check judged r²SCAN+rVV10's mean errors by pass marks that we fixed beforehand. Its measurements are mostly of small molecules, and its desorptions mostly of weakly bound ones, near 200 K. The 55 free-energy barriers to desorption from metals were 22% off, mostly too high, which passes, but is no better than guessing one value for all (rev-vdW-DF2 was 30% off, mostly too low, and misses). Without Au and Ag r²SCAN+rVV10's error is 32%, which would miss. The 31 on bare oxides and graphite were 18% off, which passes (rev-vdW-DF2 was 29% off, and misses). The 20 prefactors of desorption were 1.5 decades off, mostly too high, which only just passes, but is no better than guessing one value for all. The 16 free-energy barriers to a first reaction on metals were 26% off, mostly too low, which misses (rev-vdW-DF2 was 26% off, mostly too low, and misses). The 14 free-energy barriers to a layer's decomposition on metals were 51% off, mostly too high, which misses, and is no better than guessing one value for all (rev-vdW-DF2 was 50% off, and misses). The worst was four times too high, in a perfect layer that left its fragments no free site, and 3 more layers gave no value. The 10 chances that a precursor reacts at a collision were 4.2 decades off, too high in 8, which misses, and is no better than guessing one value for all (rev-vdW-DF2 was 4.0 decades off, too high in 8, and misses). About half of those references are our estimates from the dose that saturates a face, whereas the calculation is for its best site. The 12 chances that H₂ or CH₄ reacts at a collision with a metal were 1.6 decades off, too high in 12, which passes (rev-vdW-DF2 was 1.0 decades off, too high in 10, and passes). The 43 full layers' densities were 27% off, which misses. On metals the outcome was right for 42 of 43 molecules that react on heating, and 18 of 27 that leave whole, which misses. Another 5 of its slowest cases hadn't ended. No rate was checked for a precursor of Mo, Ru or Hf, on a native oxide, or for any precursor on a layer. The Si₃N₄ slab isn't in its lowest form. The values here count from the slab as it was prepared, unless they say otherwise.", "definitions": "Energies are electronic ones, in eV, with no zero-point term. A binding energy, a top and a reaction energy count from the surface and the molecule apart, and are negative where they lie lower. A reaction's top is its highest saddle, or what stands in for one, and its products may lie higher still. Its barrier is that top above the whole molecule's bound state, as it's given. No barrier was searched between that state and the gas or a path's start, so the desorption barrier is taken as the binding's size. A reaction's values are those of the site where its path was followed, and its product may lie lower at another. A table of the fastest reaction's rates takes each method's own fastest at each temperature. But on a layer each reaction's way in from the gas was followed too, and gives the top where it's the harder step. A layer's loss counts from the intact layer, with any co-reactant apart. It's that of one of the better-held molecules, so a weaker one may go sooner, and the last ones later. A method that has no value for it is given r²SCAN+rVV10's in the fates. Those and the uptakes are a freshly dosed layer's, before any co-reactant. A star marks what is bound to the surface, and ·H a molecule or ligand that has taken up a hydrogen.", "rates": {"about": "Rates are by transition-state theory, from each named method's energies on r²SCAN+rVV10's structures, with a value for each temperature. The spread is the range of the methods' logarithms. rev-vdW-DF2 and optB88-vdW are close kin, so their agreement shows little. Gases are ideal, with their translation, rigid rotation, symmetry number and spin. Calculated vibrations are r²SCAN+rVV10's harmonic ones, of the whole molecule and of the surface's light atoms that it engages. A small imaginary one counts as real, and any under 50 cm⁻¹ is raised to that. Estimated vibrations come from a rule of ours, which turns a gas's rigid motions into soft vibrations and is fitted to calculated ones, so their prefactors are only typical ones. On 919 calculated states, most of them outside that fit, it misses the free energy's thermal part by 12% on average (about 13-fold in a rate at 280 °C), and by far more with bulky ligands, so it's shifted to match a like calculated state where there is one. For a bulky precursor that is bonded or reacting on an insulator's layer, that shift instead comes from fits of ours to how tightly its structure is held, made on about 4,000 calculated states. With each face left out in turn, they miss those states' thermal part by 5% on average (about threefold in a rate at 250 °C). They're less sure in the most crowded states, and at a top that is no saddle. On a conductor's layer the same fits are used, and are less sure, since they were made on insulators. They're corrected there by half of their mean miss on the clean face, for that precursor or else for others. Every site is taken to cover 0.2 nm², to match the calculated one, to ignore its neighbours and to trap each molecule that strikes it while it's empty. Desorption follows from that by detailed balance. “At once” marks a constant over kT/h, about 10¹³ s⁻¹, where this theory fails and no spread is given. A reaction's rate is how fast an unreacted site is converted for good, if that were its only reaction. A product can fall back until its by-product leaves, or until a further step uses it up, which is assumed to take a second. Only the time that a site spends unreacted is counted, so a rate can exceed that step's. A layer's group that leaves as a molecule counts as lost only once it's in the gas. An H atom that splits off an arriving molecule on a metal is assumed not to return. The rate includes the wait for a molecule, so it can't exceed the collisions, and methods that all reach that limit may still differ on the barrier. Tunnelling, other conformers and a weakly bound molecule's free gliding are left out, so the spread isn't the whole error. These are single steps on an ideal face, and not rates of growth.", "celsius": [150, 250, 350], "pressures_Pa": {"precursor": 10, "inhibitor": 100, "co-reactant": 100}}, "surfaces": {"W(110)": {"is": "bare W(110)", "work_function_eV": {"r²SCAN+rVV10": 4.99}}, "Si₃N₄": {"is": "amorphous Si₃N₄ with 4.3 NH₂ and 4.3 NH per nm²", "note": "This is one patch of 1.2 nm² of one glass, whose sites differ from each other and from other patches'. Its top has tetrahedra that share an edge, which may be unusually reactive.", "slab's_band_edges_from_the_vacuum_eV": {"r²SCAN+rVV10": {"highest_filled": -4.53, "lowest_empty": -0.76}, "HSE06-D3(BJ)": {"highest_filled": -5.15, "lowest_empty": -0.75}}}}, "precursor_on_the_clean_surfaces": {"W(110)": {"cell": "1.13 nm², 64 atoms before the gas, 3×3 k-points and 510 eV", "doubts": ["Some of these results are doubtful; see the notes after them."], "whole_molecule": {"held_by": "3 bonds between its Hf and the face's W, 7 bonds between its C and the face's W and 2 bonds between its N and the face's W", "shortest_distances_Å": {"its Hf to the face's W": 2.91, "its C to the face's W": 2.22, "its N to the face's W": 2.3}, "its_most_stretched_bond": "Hf–C, by 90%", "bader_charge_of_the_bound_molecule_e": -1.34, "binding_energy_eV": {"r²SCAN+rVV10": -4.46, "rev-vdW-DF2": -3.85, "optB88-vdW": -3.6, "spread": "0.86 eV (19%)"}, "vibrations": "calculated", "desorption": {"log10_prefactor_per_second_at_250_C": 22.3, "log10_rate_constant_per_second": {"r²SCAN+rVV10": [-31.5, -21.2, -14.2], "rev-vdW-DF2": [-24.2, -15.3, -9.3], "optB88-vdW": [-21.2, -12.9, -7.2], "spread": [10.3, 8.3, 7.0]}}}, "fastest_reaction_by_r²SCAN+rVV10_at_250_C": {"equation": "HfCp(NMe₂)₃ → C₁₁H₂₂HfN₃* + H*, by C–H scission", "doubts": ["Its top is the highest structure on the lowest way through all that DFT's search calculated, and may be no true saddle.", "Some of these results are doubtful; see the notes after them."], "sort": "scission of one of its C–H bonds", "lengths_at_its_top_Å": {"C–H, parting": 1.48}, "bader_charge_of_the_gas's_atoms_at_its_end_e": -2.16, "vibrations": "calculated", "log10_prefactor_per_second_at_250_C": 12.9, "notes_on_the_results": {"doubts": ["An approximate top stands in for its transition state, so its rate is rough.", "On its path the molecule comes near its periodic image, so the values include that contact."]}}, "other_reactions": [{"equation": "HfCp(NMe₂)₃ → Hf(C₅H₅)(NMe₂)₂* + NMe₂*", "doubts": ["Some of these results are doubtful; see the notes after them."], "notes_on_the_results": {"doubts": ["On its path the molecule comes near its periodic image, so the values include that contact.", "Its reaction energy is that of a lower form of the product, to which no way was calculated."]}}, {"equation": "HfCp(NMe₂)₃ → Hf(NMe₂)₃* + C₅H₅*", "no_result": "DFT followed it, but its top, its product or its rate was unsound, so its values are left out. As calculated it wasn't clearly faster than those that are given, though it might be."}], "notes_on_the_results": {"doubts": ["The bound molecule comes within 2.2 Å of its periodic image, so its energy includes that contact.", "The bound molecule has a bond far longer than in the gas (Hf–C, by 90%), so it's only loosely called whole. Its binding, and the barriers that count from it, are those of a molecule that has already opened or partly come apart."]}}, "Si₃N₄": {"cell": "1.16 nm², 105 atoms before the gas, 1×1 k-points and 510 eV", "doubts": ["Some of these results are doubtful; see the notes after them."], "whole_molecule": {"held_by": "1 hydrogen bond between its N and the face's H", "shortest_distances_Å": {"its N to the face's H": 2.15}, "bader_charge_of_the_bound_molecule_e": 0.0, "binding_energy_eV": {"r²SCAN+rVV10": -1.09, "rev-vdW-DF2": -0.96, "optB88-vdW": -1.28, "HSE06-D3(BJ)": -1.22, "ωB97M-V": -1.21, "spread": "0.32 eV (29%)"}, "vibrations": "calculated", "desorption": {"log10_prefactor_per_second_at_250_C": 19.2, "log10_rate_constant_per_second": {"r²SCAN+rVV10": [7.5, 9.8, 11.3], "rev-vdW-DF2": [9.1, 11.1, 12.3], "optB88-vdW": [5.3, 8.0, 9.8], "HSE06-D3(BJ)": [6.1, 8.6, 10.3], "ωB97M-V": [6.1, 8.6, 10.3], "spread": [3.8, 3.1, 2.5]}}}, "fastest_reaction_by_r²SCAN+rVV10_at_250_C": {"equation": "N–H* + HfCp(NMe₂)₃ → N–Hf(C₅H₅)(NMe₂)₂* + HNMe₂", "sort": "exchange of its NMe₂ with the face's N–H", "lengths_at_its_top_Å": {"N–H, parting": 1.25, "H–N, forming": 1.35, "Hf–N, forming": 2.56}, "reaction_energy_with_the_by_product_in_the_gas_eV": {"r²SCAN+rVV10": -0.83, "rev-vdW-DF2": -0.72, "optB88-vdW": -0.96, "HSE06-D3(BJ)": -1.06, "ωB97M-V": -1.0, "spread": "0.34 eV (41%)"}, "desorption_barrier_of_the_by_product_eV": {"r²SCAN+rVV10": 0.34, "rev-vdW-DF2": 0.2, "optB88-vdW": 0.33, "HSE06-D3(BJ)": 0.26, "ωB97M-V": 0.4, "spread": "0.20 eV (59%)"}, "vibrations": "calculated", "log10_prefactor_per_second_at_250_C": 11.1}, "other_reactions": [{"equation": "N–H* + HfCp(NMe₂)₃ → N–Hf(NMe₂)₃* + CpH", "doubts": ["Some of these results are doubtful; see the notes after them."], "r²SCAN+rVV10": {"reaction_energy_with_the_by_product_in_the_gas_eV": -0.12}, "notes_on_the_results": {"doubts": ["On its path the molecule comes near its periodic image, so the values include that contact."]}}, {"equation": "HfCp(NMe₂)₃ → HfC₁₁H₂₃N₃*, with new covalent bonds", "no_result": "DFT followed it, but its top, its product or its rate was unsound, so its values are left out. As calculated it wasn't clearly faster than those that are given, though it might be."}], "notes_on_the_results": {"doubts": ["The search for poses also met a reacted state at about -1.5 eV in r²SCAN+rVV10, below the bound molecule and every product on the surface that is given. No path to it is given, so the molecule may be held more firmly than these values and rates suggest."]}}}, "inhibitor_on_the_clean_surfaces": {"W(110)": {"cell": "1.13 nm², 64 atoms before the gas, 3×3 k-points and 510 eV", "whole_molecule": {"held_by": "1 bond between its N and the face's W", "shortest_distances_Å": {"its N to the face's W": 2.28}, "bader_charge_of_the_bound_molecule_e": 0.01, "binding_energy_eV": {"r²SCAN+rVV10": -1.8, "rev-vdW-DF2": -1.6, "optB88-vdW": -1.64, "spread": "0.20 eV (11%)"}, "vibrations": "calculated", "desorption": {"log10_prefactor_per_second_at_250_C": 18.1, "log10_rate_constant_per_second": {"r²SCAN+rVV10": [-2.4, 1.5, 4.2], "rev-vdW-DF2": [0.0, 3.5, 5.8], "optB88-vdW": [-0.6, 3.0, 5.4], "spread": [2.4, 2.0, 1.6]}}}, "fastest_reaction_by_r²SCAN+rVV10_at_250_C": {"equation": "BuNH₂ → C₄H₁₀N* + H*, by C–H scission", "doubts": ["Some of these results are doubtful; see the notes after them."], "sort": "scission of one of its C–H bonds", "lengths_at_its_top_Å": {"C–H, parting": 1.48}, "bader_charge_of_the_gas's_atoms_at_its_end_e": -0.95, "vibrations": "calculated", "log10_prefactor_per_second_at_250_C": 12.3, "notes_on_the_results": {"doubts": ["Its reaction energy is that of a lower form of the product, to which no way was calculated."]}}, "other_reactions": [{"equation": "BuNH₂ → C₄H₁₀N* + H*, by N–H scission"}]}, "Si₃N₄": {"cell": "1.16 nm², 105 atoms before the gas, 1×1 k-points and 510 eV", "whole_molecule": {"held_by": "1 bond between its N and the face's Si and 1 hydrogen bond between its H and the face's N", "shortest_distances_Å": {"its N to the face's Si": 2.08, "its H to the face's N": 2.15}, "bader_charge_of_the_bound_molecule_e": 0.0, "binding_energy_eV": {"r²SCAN+rVV10": -0.91, "rev-vdW-DF2": -0.82, "optB88-vdW": -0.95, "HSE06-D3(BJ)": -0.92, "ωB97M-V": -0.92, "spread": "0.13 eV (14%)"}, "vibrations": "calculated", "desorption": {"log10_prefactor_per_second_at_250_C": 18.4, "log10_rate_constant_per_second": {"r²SCAN+rVV10": [9.2, 11.0, 12.2], "rev-vdW-DF2": [10.4, 11.9, 12.9], "optB88-vdW": [8.8, 10.6, 11.9], "HSE06-D3(BJ)": [9.2, 11.0, 12.2], "ωB97M-V": [9.2, 10.9, 12.1], "spread": [1.6, 1.3, 1.0]}}}, "fastest_reaction_by_r²SCAN+rVV10_at_250_C": {"equation": "BuNH₂ → C₄H₁₁N*, with new covalent bonds, with further changes of bonds", "doubts": ["Some of these results are doubtful; see the notes after them."], "sort": "a reaction in which the face's N–Si bond parts", "lengths_at_its_top_Å": {"N–Si, parting": 2.35, "N–Si, forming": 2.24}, "bader_charge_of_the_gas's_atoms_at_its_end_e": -0.01, "vibrations": "calculated", "log10_prefactor_per_second_at_250_C": 13.2, "notes_on_the_results": {"doubts": ["Bonds other than its own changed too, and the energies include that.", "Its reaction energy is that of a lower form of the product, to which no way was calculated."]}}, "other_reactions": [{"equation": "BuNH₂ → C₄H₁₀N* + H*, by N–H scission, opening one of the face's Si–N bonds", "notes_on_the_results": {"doubts": ["At 250 °C its product mostly falls back."]}}, {"equation": "NH₂* + BuNH₂ → C₄H₁₀N* + NH₃", "doubts": ["Some of these results are doubtful; see the notes after them."], "r²SCAN+rVV10": {"reaction_energy_with_the_by_product_in_the_gas_eV": -0.2}, "notes_on_the_results": {"doubts": ["A stretch of its way has no located saddle, and a higher one may lie there."]}}]}}, "inhibitor_layers": {"W(110)": {"form": "a layer of C₄H₁₀N from BuNH₂, held by N–W bonds (BuNH₂ → C₄H₁₀N* + ½ H₂)", "molecules_in_the_cell": 9, "molecules_per_nm2": 6.1, "height_Å": 7.3, "bonds_to_the_face": {"N–W": {"for_each_molecule": 2.0, "mean_Å": 2.2}}, "share_of_the_face_hidden_from_above": 1.0, "widest_opening_from_above_Å": 0.0, "widest_opening_with_one_missing_Å": 0.4, "energy_of_adding_the_first_eV": {"r²SCAN+rVV10": -1.8, "rev-vdW-DF2": -1.68, "optB88-vdW": -1.74, "spread": "0.12 eV (7%)"}, "loss_by_heat": {"equation": "C₄H₁₀N* → C₄H₉N + H*", "doubts": ["Some of these results are doubtful; see the notes after them."], "reaction_energy_with_the_by_product_in_the_gas_eV": {"r²SCAN+rVV10": 1.78, "rev-vdW-DF2": 1.58, "optB88-vdW": 1.79, "spread": "0.21 eV (12%)"}, "vibrations": "calculated", "log10_rate_per_molecule_per_second": {"r²SCAN+rVV10": [1.1, 4.5, 6.3], "rev-vdW-DF2": [3.0, 5.0, 6.3], "optB88-vdW": [1.0, 3.8, 5.4], "spread": [2.0, 1.2, 0.9]}, "notes_on_the_results": {"doubts": ["The layer is crowded, in that its weakest molecule gains 0.7 eV less than a lone one in r²SCAN+rVV10. Any one molecule's loss can relieve that, so a fast loss may only thin the layer."]}}, "loss_by_H₂O": {"equation": "C₄H₁₀N* + H₂O → BuNH₂ + OH*", "doubts": ["Some of these results are doubtful; see the notes after them."], "reaction_energy_with_the_by_product_in_the_gas_eV": {"r²SCAN+rVV10": 0.2, "rev-vdW-DF2": 0.18, "optB88-vdW": 0.33, "spread": "0.15 eV (75%)"}, "vibrations": "calculated", "log10_rate_per_molecule_per_second": {"r²SCAN+rVV10": [-3.8, -2.6, -1.8], "rev-vdW-DF2": [-5.2, -3.7, -2.7], "optB88-vdW": [-4.4, -3.1, -2.2], "spread": [1.4, 1.1, 0.9]}, "notes_on_the_results": {"doubts": ["The layer is crowded, in that its weakest molecule gains 0.7 eV less than a lone one in r²SCAN+rVV10. Any one molecule's loss can relieve that, so a fast loss may only thin the layer."]}}}, "Si₃N₄": {"doubts": ["Some of these results are doubtful; see the notes after them."], "height_Å": 4.5, "bonds_to_the_face": {"N–Si": {"for_each_molecule": 1.0, "mean_Å": 2.02}}, "hydrogen_bonds": {"its N–H to the face's N": {"for_each_molecule": 1.0, "mean_Å": 2.07}}, "share_of_the_face_hidden_from_above": 0.51, "widest_opening_from_above_Å": 5.2, "widest_opening_with_one_missing_Å": 8.0, "face's_protons_left_in_the_cell": {"N–H": 15}, "energy_of_adding_the_first_eV": {"r²SCAN+rVV10": -1.47, "rev-vdW-DF2": -1.35, "optB88-vdW": -1.51, "HSE06-D3(BJ)": -1.39, "ωB97M-V": -1.4, "spread": "0.16 eV (11%)"}, "loss_by_heat": {"equation": "C₄H₁₁N* → C₄H₈ + H₂N* + H*", "doubts": ["Some of these results are doubtful; see the notes after them."], "reaction_energy_with_the_by_product_in_the_gas_eV": {"r²SCAN+rVV10": 0.42, "rev-vdW-DF2": 0.4, "optB88-vdW": 0.5, "HSE06-D3(BJ)": 0.58, "ωB97M-V": 0.41, "spread": "0.18 eV (43%)"}, "vibrations": "calculated", "log10_rate_per_molecule_per_second": {"r²SCAN+rVV10": [-5.8, -2.3, 0.0], "rev-vdW-DF2": [-5.3, -1.9, 0.4], "optB88-vdW": [-5.5, -2.1, 0.2], "HSE06-D3(BJ)": [-7.1, -3.4, -0.9], "ωB97M-V": [-6.8, -3.1, -0.7], "spread": [1.8, 1.5, 1.3]}, "notes_on_the_results": {"doubts": ["Another proposed path, which might be lower, came to nothing in DFT.", "The layer is crowded, in that its weakest molecule gains 0.8 eV less than a lone one in r²SCAN+rVV10. Any one molecule's loss can relieve that, so a fast loss may only thin the layer."]}}, "notes_on_the_results": {"doubts": ["The layer that we call full hides 51% of the face, not counting the face's own groups, and has an opening 5.2 Å wide. Molecules in another form might fill that."]}}}, "precursor_on_a_full_layer": {"W(110)": {"note": "These take the layer as given, though r²SCAN+rVV10 doesn't show it to stay at 150 or 250 or 350 °C.", "cell": "1.48 nm², with 219 atoms in the slab and its layer, 2×2 k-points and a cutoff of 510 eV", "not_searched": ["The clean face's reaction HfCp(NMe₂)₃ → Hf(NMe₂)₃* + C₅H₅* wasn't searched here."], "whole_molecule": {"held_by": "no bond or hydrogen bond, going by distances", "shortest_distances_Å": {"its H to an inhibitor's H": 2.25}, "height_of_its_Hf_above_the_undisturbed_layer's_highest_heavy_atom_Å": 4.0, "bader_charge_of_the_bound_molecule_e": 0.01, "binding_energy_eV": {"r²SCAN+rVV10": -0.62, "rev-vdW-DF2": -0.53, "optB88-vdW": -0.81, "spread": "0.28 eV (45%)"}, "vibrations": "estimated", "desorption": {"log10_rate_constant_per_second": {"r²SCAN+rVV10": ["at once", "at once", "at once"], "rev-vdW-DF2": ["at once", "at once", "at once"], "optB88-vdW": [10.8, 12.4, "at once"]}}}}, "Si₃N₄": {"note": "These take the layer as given, though r²SCAN+rVV10 doesn't show it to stay at 150 or 350 °C.", "cell": "1.16 nm², with 137 atoms in the slab and its layer, 1×1 k-points and a cutoff of 510 eV", "not_searched": ["The clean face's reaction HfCp(NMe₂)₃ → HfC₁₁H₂₃N₃*, with new covalent bonds wasn't searched here.", "The clean face's reaction N–H* + HfCp(NMe₂)₃ → N–Hf(NMe₂)₃* + CpH wasn't searched here."], "whole_molecule": {"held_by": "no bond or hydrogen bond, going by distances", "shortest_distances_Å": {"its C to the face's H": 2.47}, "height_of_its_Hf_above_the_undisturbed_layer's_highest_heavy_atom_Å": 1.0, "bader_charge_of_the_bound_molecule_e": -0.01, "binding_energy_eV": {"r²SCAN+rVV10": -1.06, "rev-vdW-DF2": -0.94, "optB88-vdW": -1.35, "HSE06-D3(BJ)": -1.1, "ωB97M-V": -1.25, "spread": "0.41 eV (39%)"}, "vibrations": "estimated", "desorption": {"log10_prefactor_per_second_at_250_C": 19.1, "log10_rate_constant_per_second": {"r²SCAN+rVV10": [7.8, 9.9, 11.4], "rev-vdW-DF2": [9.2, 11.1, 12.4], "optB88-vdW": [4.4, 7.2, 9.1], "HSE06-D3(BJ)": [7.4, 9.6, 11.1], "ωB97M-V": [5.5, 8.2, 9.9], "spread": [4.8, 3.9, 3.3]}}}, "fastest_reaction_by_r²SCAN+rVV10_at_250_C": {"equation": "[C₄H₁₀N]H* + HfCp(NMe₂)₃ → [C₄H₁₀N]Hf(C₅H₅)(NMe₂)₂* + HNMe₂, where the inhibitor's group is in square brackets", "doubts": ["Some of these results are doubtful; see the notes after them."], "sort": "an attack at the inhibitor's own N–H", "lengths_at_its_top_Å": {"N–H, parting": 1.25, "H–N, forming": 1.34, "Hf–N, forming": 2.32}, "reaction_energy_with_the_by_product_in_the_gas_eV": {"r²SCAN+rVV10": -0.3, "rev-vdW-DF2": -0.19, "optB88-vdW": -0.48, "HSE06-D3(BJ)": -0.4, "ωB97M-V": -0.47, "spread": "0.29 eV (97%)"}, "desorption_barrier_of_the_by_product_eV": {"r²SCAN+rVV10": 0.43, "rev-vdW-DF2": 0.32, "optB88-vdW": 0.46, "HSE06-D3(BJ)": 0.31, "ωB97M-V": 0.49, "spread": "0.18 eV (42%)"}, "vibrations": "calculated and estimated", "log10_prefactor_per_second_at_250_C": 11.9, "notes_on_the_results": {"doubts": ["Its saddle wasn't followed down to the reactants and the products.", "Its product is a neutral HfC₁₃H₂₇N₃ with no bond to the face or the layer, which could desorb. That wasn't calculated, so its rate isn't that of anything's staying, and leaves out any escape before that product falls back.", "Other bonds changed too, or an inhibitor was pushed up, and the energies include that."]}}, "other_reactions": [{"equation": "N–H* + HfCp(NMe₂)₃ → N–Hf(C₅H₅)(NMe₂)₂* + HNMe₂", "doubts": ["Some of these results are doubtful; see the notes after them."], "r²SCAN+rVV10": {"reaction_energy_with_the_by_product_in_the_gas_eV": -0.59}, "notes_on_the_results": {"doubts": ["Its saddle wasn't followed down to the reactants and the products."]}}]}}, "precursor_on_a_layer_with_one_molecule_missing": {"W(110)": {"note": "These take the layer as given, though r²SCAN+rVV10 doesn't show it to stay at 150 or 250 or 350 °C.", "cell": "1.48 nm², with 204 atoms in the slab and its layer, 2×2 k-points and a cutoff of 510 eV", "not_searched": ["The clean face's reaction HfCp(NMe₂)₃ → Hf(NMe₂)₃* + C₅H₅* wasn't searched here."], "whole_molecule": {"held_by": "no bond or hydrogen bond, going by distances", "shortest_distances_Å": {"its H to an inhibitor's H": 2.18}, "height_of_its_Hf_above_the_undisturbed_layer's_highest_heavy_atom_Å": 3.0, "bader_charge_of_the_bound_molecule_e": 0.01, "binding_energy_eV": {"r²SCAN+rVV10": -0.74, "rev-vdW-DF2": -0.63, "optB88-vdW": -0.95, "spread": "0.32 eV (43%)"}, "vibrations": "estimated", "desorption": {"log10_rate_constant_per_second": {"r²SCAN+rVV10": [11.6, "at once", "at once"], "rev-vdW-DF2": [12.9, "at once", "at once"], "optB88-vdW": [9.1, 11.0, 12.3], "spread": [3.8, null, null]}}}}, "Si₃N₄": {"note": "These take the layer as given, though r²SCAN+rVV10 doesn't show it to stay at 150 or 350 °C.", "cell": "1.16 nm², with 121 atoms in the slab and its layer, 1×1 k-points and a cutoff of 510 eV", "not_searched": ["The clean face's reaction HfCp(NMe₂)₃ → HfC₁₁H₂₃N₃*, with new covalent bonds wasn't searched here.", "The clean face's reaction N–H* + HfCp(NMe₂)₃ → N–Hf(NMe₂)₃* + CpH wasn't searched here."], "whole_molecule": {"held_by": "no bond or hydrogen bond, going by distances", "shortest_distances_Å": {"its C to the face's H": 2.21}, "height_of_its_Hf_above_the_undisturbed_layer's_highest_heavy_atom_Å": 0.2, "bader_charge_of_the_bound_molecule_e": 0.01, "binding_energy_eV": {"r²SCAN+rVV10": -1.17, "rev-vdW-DF2": -1.06, "optB88-vdW": -1.46, "HSE06-D3(BJ)": -1.27, "ωB97M-V": -1.31, "spread": "0.40 eV (34%)"}, "vibrations": "estimated", "desorption": {"log10_prefactor_per_second_at_250_C": 19.1, "log10_rate_constant_per_second": {"r²SCAN+rVV10": [6.5, 8.9, 10.5], "rev-vdW-DF2": [7.8, 10.0, 11.5], "optB88-vdW": [3.1, 6.2, 8.2], "HSE06-D3(BJ)": [5.3, 8.0, 9.7], "ωB97M-V": [4.8, 7.5, 9.4], "spread": [4.7, 3.8, 3.3]}}}, "fastest_reaction_by_r²SCAN+rVV10_at_250_C": {"equation": "[C₄H₁₀N]H* + HfCp(NMe₂)₃ → [C₄H₁₀N]Hf(C₅H₅)(NMe₂)₂* + HNMe₂, where the inhibitor's group is in square brackets", "sort": "an attack at the inhibitor's own N–H", "lengths_at_its_top_Å": {"N–H, parting": 1.33, "H–N, forming": 1.29, "Hf–N, forming": 3.74}, "reaction_energy_with_the_by_product_in_the_gas_eV": {"r²SCAN+rVV10": -0.83, "rev-vdW-DF2": -0.62, "optB88-vdW": -0.92, "HSE06-D3(BJ)": -0.96, "ωB97M-V": -1.04, "spread": "0.42 eV (51%)"}, "desorption_barrier_of_the_by_product_eV": "The products lie under 0.1 eV higher apart than where the path ended, which may be a strained state.", "vibrations": "calculated and estimated", "log10_prefactor_per_second_at_250_C": 11.8}, "other_reactions": [{"equation": "N–H* + HfCp(NMe₂)₃ → N–Hf(C₅H₅)(NMe₂)₂* + HNMe₂", "r²SCAN+rVV10": {"reaction_energy_with_the_by_product_in_the_gas_eV": -0.82}}]}}, "comparison": {"about": "These are calculated steps on ideal slabs, and no forecast of whether or where a film grows, even where the methods agree. A rule that we built on such steps called 22 of 50 published cases of selective deposition rightly (44%), where always saying “no selectivity” gets 25. What follows comes from the same states as the rates above. The precursor's uptake is how often an empty site gains it for at least a second. Where the bound molecule stays that long, every collision is assumed to count, less any that a calculated saddle before that state turns back. Otherwise it's the collisions times the chance of its likeliest reaction that leaves its central atom there. It has a range where a product can fall back or carry that atom off, or where the whole molecule, if it ignored its neighbours, would fill most sites but leaves within a second, as the further step that uses that state up takes a second or no time. Where r²SCAN+rVV10 has a by-product leave within that second, its calculated exit is the further step, and gives no range. By our own criterion the inhibitor stays where a lone molecule takes the layer's form within 100 s at 100 Pa, and then can't return to the gas within a second. A form that loses an H to a metal, or an acidic one to a bare metallic nitride's N or a metal's adsorbed O (whose hop to the metal is assumed), stays instead unless it's over 0.2 eV uphill in free energy, with that H adsorbed or gone as H₂ at 0.1 Pa, and always where we lack the H's energy. The layer is then taken to be complete, unless heat removes one of its molecules, or takes one over the top of a scission on a metal (other than a β hydrogen's), within a second, which may only thin it, and the precursor then has no rate. Nor has it where a form that wouldn't last crosses such a top, or loses one of two fragments other than H, sooner than it returns to the gas. Otherwise, where no form stays the surface is taken to be clean, though a few molecules may still break there, and where only another form does, whose layer wasn't calculated, the precursor has no rate. A layer is full by our own cut-off on what a further molecule gains, and a missing molecule's site is as it was before the inhibitor came. Further bonds, cross-links and reactions of a molecule's leftover ligands are left out, and only a few sorts of loss were searched. A form that has given off a by-product is assumed not to return, though on a hydroxylated oxide it might, by taking a neighbouring OH's proton.", "the_inhibitor's_fate": {"W(110)": {"r²SCAN+rVV10": ["thins or decomposes", "thins or decomposes", "thins or decomposes"], "rev-vdW-DF2": ["thins or decomposes", "thins or decomposes", "thins or decomposes"], "optB88-vdW": ["thins or decomposes", "thins or decomposes", "thins or decomposes"]}, "Si₃N₄": {"r²SCAN+rVV10": ["reacts too slowly to stay", "stays but may not fill its layer", "doesn't stay"], "rev-vdW-DF2": ["reacts too slowly to stay", "reacts too slowly to stay", "doesn't stay"], "optB88-vdW": ["stays but may not fill its layer", "stays but may not fill its layer", "doesn't stay but may change the face"], "HSE06-D3(BJ)": ["reacts too slowly to stay", "reacts too slowly to stay", "doesn't stay"], "ωB97M-V": ["reacts too slowly to stay", "reacts too slowly to stay", "doesn't stay"]}}, "log10_of_the_precursor's_uptake_on_W(110)_over_that_on_Si₃N₄": {"without the inhibitor": {"r²SCAN+rVV10": [2.6, 3.7, 4.4], "rev-vdW-DF2": [4.7, 5.4, 5.8], "optB88-vdW": [1.1, 2.4, 3.3], "spread": [3.6, 3.0, 2.5]}}, "at_250_C": {"the inhibitor": "By r²SCAN+rVV10, on W(110) the inhibitor thins or decomposes, and on Si₃N₄ it stays but may not fill its layer. On W(110) heat removes a better-held molecule of the layer in about 10^-5 s (C₄H₁₀N* → C₄H₉N + H*, +1.8 eV), which may only thin it, as it's crowded. What that leaves can differ from the calculated gap. On W(110) H₂O removes a better-held molecule of the layer in about 10^3 s (C₄H₁₀N* + H₂O → BuNH₂ + OH*, +0.2 eV), which may only thin it, as it's crowded. What that leaves can differ from the calculated gap. On W(110) the layer's form comes from scission of its N–H bond, but a lone molecule mostly reacts by scission of one of its C–H bonds, from which no way to that form was calculated. On Si₃N₄ heat removes a better-held molecule of the layer in very roughly 10^2 s (C₄H₁₁N* → C₄H₈ + H₂N* + H*, +0.4 eV), which may only thin it, as it's crowded. What that leaves can differ from the calculated gap. On Si₃N₄ the full layer's free energy is about 0.9 eV a cell above that of the clean face, so it may not fill. On Si₃N₄ the layer that we call full hides only 51% of the face, not counting any groups of the face's own. On Si₃N₄ no rate is given for the layer's loss by H₂O. By rev-vdW-DF2, HSE06-D3(BJ) and ωB97M-V, on Si₃N₄ it reacts too slowly to stay.", "without the inhibitor": "By r²SCAN+rVV10, on W(110) the precursor binds by 4.5 eV and stays, and is assumed to be taken up at every collision, which is an upper limit, as any barrier on its way in is left out. On W(110) its bound state already has a bond far longer than in the gas, and so is partly reacted. On Si₃N₄ the precursor is taken up by reacting (N–H* + HfCp(NMe₂)₃ → N–Hf(C₅H₅)(NMe₂)₂* + HNMe₂), at about 10^0 s⁻¹. On Si₃N₄ a reaction whose path wasn't found could be faster. Its calculated uptake is at least tenfold faster on W(110) by all 3 methods. It's over 1 s⁻¹ on both by r²SCAN+rVV10 and optB88-vdW."}}, "run_times": {"about": "Measured hours of all the calculations that this pair draws on, most of which other records share. A card is a GPU.", "programs": ["dft", "dft", "PET-MAD-S 1.6.0", "simple-dftd3 1.7"], "r²SCAN+rVV10": {"core_hours": 2392.46, "card_hours": 0.26}, "rev-vdW-DF2": {"core_hours": 228.98}, "optB88-vdW": {"core_hours": 215.79}, "HSE06-D3(BJ)": {"core_hours": 18.23, "card_hours": 0.14}, "ωB97M-V": {"core_hours": 87.31, "card_hours": 0.22}, "searches, and other runs": {"core_hours": 985.92, "card_hours": 0.31}}}